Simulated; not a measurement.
{"formula": "Rb2TlPbF6", "space_group": "C2", "property": "effective masses", "method": {"name": "r²SCAN without spin–orbit coupling or phonons, as the bare bands' conductivity masses, averaged over each edge's carriers at 300 K", "program": "The DFT code and BoltzTraP2 26.3.1", "known_error": "Our tests don't cover masses that fail their checks, or that are from a gap under 0.1 eV."}, "notes": ["Carrier masses, by BoltzTraP2 on the DFT code's bands in r²SCAN without spin–orbit coupling, whose gap is 0.06 eV. They are averaged over the carriers in all of a band edge's valleys at 300 K, with one relaxation time. The figures in these notes are only a guide, and aren't given as values.", "The remaining notes are on the crystal's structure and ground state.", "r²SCAN can choose the wrong magnetic order, or give one to a crystal that really has none."], "caution": "Some of these results are doubtful; see the notes after them.", "structure": {"cell": {"a": 11.354, "b": 6.592, "c": 6.683, "beta": 125.61}, "sites": [["Rb", "4c", 0.2486, 0, 0.2353], ["Tl", "2a", 0, 0.5122, 0], ["Pb", "2b", 0, 0.0118, 0.5], ["F", "4c", 0.0532, 0.257, 0.8068], ["F", "4c", 0.0555, 0.7573, 0.8029], ["F", "4c", 0.2508, 0.0514, 0.6554]], "relaxed_in": "r²SCAN", "starting_structure": "a calculated one from the Alexandria database"}, "values": {"electron_mass_mₑ": null, "hole_mass_mₑ": null}, "ground_state": {"method": "r²SCAN", "program": "dft", "energy_above_hull_meV_per_atom": 95, "magnetic_order": "antiferromagnetic"}, "notes_on_the_results": {"notes": ["Electrons: 1.57 mₑ along b, 1.97 at 2° from a and 14.3 at 2° from the normal to the ab plane, with a harmonic mean of 2.47. Their density-of-states mass, with all bands and valleys, is 5.56 mₑ. At the edge's own wavevector, the next band of its spin lies 4.07 eV higher. Among the states within 0.1 eV of the edge, that vertical distance falls to about 3.67 eV.", "Holes: 0.20 mₑ at 5° from the normal to the ab plane, 1.94 at 5° from a and 2.07 along b, with a harmonic mean of 0.50. Their density-of-states mass, with all bands and valleys, is 0.91 mₑ. At the edge's own wavevector, the next band of its spin lies 2.66 eV lower. Among the states within 0.1 eV of the edge, that vertical distance falls to about 2.20 eV.", "The magnetic cell is twice as large as the crystal's primitive cell. That folds the bands, so the next band can be the same one, brought from another wavevector.", "With a gap under 0.1 eV the masses are unsure, since a slight error in the levels could close it, or change a light mass greatly.", "The remaining notes are on the crystal's structure and ground state.", "In r²SCAN, a gap as narrow as this crystal's is often half the real one, or less."]}, "run_times": {"this_property": ["r²SCAN single point with band energies, 7 runs (20 atoms, 96 k-points, spin-polarised): from 8 s (bands at 1 k-point) to 4.1 min (bands at 320 k-points) on 16 vCPUs, summing to 11 min.", "BoltzTraP2, band interpolation and Boltzmann transport (20 atoms, 4 bands, 811 irreducible k-points): 38 s on 4 vCPUs (AMD EPYC).", "Together these used 3.0 vCPU-hours."]}}